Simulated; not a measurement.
{"conductor": "Ta (bcc)", "boundary": "Σ89 (994)[1-10] symmetric tilt boundary", "disorientation_deg": 34.9, "series": ["The resistance of grain boundaries in Ta (bcc): symmetric tilt about [1-10]", "The resistance of the Σ89 (994)[1-10] symmetric tilt boundary in cubic conductors"], "method": "Landauer transmission at zero bias between two semi-infinite perfect crystals, from plane-wave PAW DFT in our DFT code, in r²SCAN, PBEsol and LAK (the meta-GGA of Lebeda, Aschebrock and Kümmel), all on one structure. The junction's potential comes from a slab of 444 atoms, with about 15 Å or more of each crystal, k-points that span 38 Å or more, a Gaussian smearing of 0.1 eV and no search for lower electronic states. Each crystal's potential comes from a bulk run of its own. The plane waves fade out smoothly around 330 eV in r²SCAN, 300 eV in PBEsol and 570 eV in LAK. The conductance per area, G, is averaged over the electrons' energies at 300 K, with the atoms at rest, and is summed over 102 inequivalent k-points in r²SCAN, which the program refined. With G₁ and G₂ the perfect crystals' ballistic conductances, the specific resistance is 1/G − (1/G₁ + 1/G₂)/2, a formula that takes the arriving electrons' directions to be randomised. 1 fΩ m² is 10⁻¹⁵ Ω m². In r²SCAN, PBEsol and LAK we left out the program's second self-consistent run, at 300 K and on refined k-points.", "structure_found_by": "The clean boundary is flat, ordered and at 0 K. 4,689 trials on interatomic potentials, ranked by the learned potential PET-MAD, proposed its forms. r²SCAN relaxed the best in a periodic bicrystal, whose boundaries are about 13 Å apart, and this is the lowest that ended soundly, or the simplest that ties with it. It was then set between two perfect crystals at r²SCAN's lattice, which were held at the offset of that bicrystal's grains, and r²SCAN relaxed the 25 Å between them again, in a slab with about 7 Å or more of each.", "tests": "On 15 ordered grain boundaries in 11 conductors, 25 Å of each crystal in the slab changed the resistance by at most 0.5%. Relaxing a region about 10 Å thicker around each of those boundaries changed its resistance by at most 2%. As a second code, SIESTA with TBtrans repeated 200 of our smaller ordered boundaries in PBEsol, on the same structures and by the same formula. Of those, 95 had a guest, and 183 were drawn at random. It gave no result on 2 more. Our DFT code's whole resistance differed from SIESTA's by a median 1.3%, and by at most 20%.", "lab_check": "This method missed its lab check. As a share of what measured polycrystals show for each boundary crossed, which is itself uncertain by up to twofold, the median resistance of clean coincidence boundaries was about 90% in Al, 20% in Cu and 20% in Ni. Against less certain measurements it was about 50% in Au and 80% in Mo. Aluminium's coherent twin resisted 9 times as much as in its one measurement, in each of two programs. Earlier studies by this method missed too, as real boundaries in bulk metals resisted more than the calculated ones.", "doubts": ["Some of these results are doubtful; see the notes after them."], "results": {"r²SCAN": {"specific_resistance_fOhm_m2": 1.04, "conductance_per_fOhm_m2": 0.6165, "perfect_crystal's_ballistic_conductance_per_fOhm_m2": 1.72, "percent_of_channels_reflected": 64.1, "program's_estimate_of_the_k_sum's_error_in_the_conductance_percent": 0.8}, "PBEsol": {"specific_resistance_fOhm_m2": 0.957, "conductance_per_fOhm_m2": 0.6556, "perfect_crystal's_ballistic_conductance_per_fOhm_m2": 1.76, "percent_of_channels_reflected": 62.7, "program's_estimate_of_the_k_sum's_error_in_the_conductance_percent": 0.7}, "LAK": {"specific_resistance_fOhm_m2": 1.16, "conductance_per_fOhm_m2": 0.5648, "perfect_crystal's_ballistic_conductance_per_fOhm_m2": 1.63, "percent_of_channels_reflected": 65.3, "program's_estimate_of_the_k_sum's_error_in_the_conductance_percent": 0.7}, "PBEsol+SOC": {"no_result": "It ran out of memory."}}, "range_across_methods_as_percent_of_their_mean": 19.0, "resistivity_that_one_such_boundary_across_a_line_every_10_nm_would_add_uOhm_cm": {"r²SCAN": 10.4, "PBEsol": 9.57, "LAK": 11.6}, "copper_calculated_likewise": {"boundary": "Σ5 (210)[001] symmetric tilt boundary", "specific_resistance_fOhm_m2": {"r²SCAN": 0.142, "PBEsol": 0.14, "LAK": 0.146}, "this_boundary's_over_that": {"r²SCAN": 7.3, "PBEsol": 6.8, "LAK": 7.9}}, "the_boundary": {"about": "In r²SCAN, for the clean boundary in the periodic bicrystal. A bond joins atoms within 3.99 Å. An atom is disturbed if its neighbours lie, as a root mean square, over a tenth of the shortest bond from their places in either grain. The grains are distorted even in their middles, so the bicrystal's two boundaries interact. ", "lattice_constants_A": [3.305, 3.305, 3.305], "energy_J_m2": 1.37, "excess_volume_A3_per_A2": 0.14, "repeat's_area_A2": 145.7, "the_boundary's_plane_is": "no mirror or glide plane", "disturbed_atoms_per_nm2": 37.1, "net_bonds_missing_per_nm2": 2.7, "shortest_distances_A": {"bicrystal": {"Ta–Ta": 2.61}, "bulk": {"Ta–Ta": 2.86}}}, "its_electrons": {"method": "r²SCAN", "percent_reflected_at_0.15_eV_below_the_Fermi_level_at_it_and_0.15_eV_above": [64, 64, 64], "least_and_most_Bader_charge_e": {"between_the_crystals": {"Ta": [-0.37, 0.31]}, "in_the_lower_crystal": {"Ta": 0.0}}}, "structure": {"repeat_in_the_plane_A": [[9.3474, 0.0, 0.0], [2.3369, 15.5888, 0.0]], "lower_crystal": {"fills_the_heights_below_A": 0.475, "vectors_A": [[-4.6737, 0.0, 0.0], [-2.3369, -15.5888, 0.0], [2.3369, 7.0062, 0.2477]], "atoms_A": [["Ta", 2.343, 14.795, 6.544]]}, "atoms_between_A": [["Ta", 7.015, 2.539, 0.601], ["Ta", 2.345, 2.539, 0.602], ["Ta", 9.355, 9.551, 0.848], ["Ta", 4.679, 9.55, 0.84], ["Ta", 9.355, 0.959, 1.079], ["Ta", 4.681, 0.959, 1.086], ["Ta", 2.344, 7.97, 1.331], ["Ta", 7.017, 7.969, 1.33], ["Ta", 4.682, 14.963, 1.588], ["Ta", 9.354, 14.964, 1.587], ["Ta", 4.681, 6.387, 1.847], ["Ta", 9.355, 6.391, 1.849], ["Ta", 7.02, 13.39, 2.099], ["Ta", 2.343, 13.387, 2.095], ["Ta", 7.018, 4.813, 2.335], ["Ta", 2.346, 4.815, 2.342], ["Ta", 9.356, 11.811, 2.589], ["Ta", 4.682, 11.815, 2.581], ["Ta", 9.357, 3.233, 2.817], ["Ta", 4.681, 3.235, 2.83], ["Ta", 2.349, 10.243, 3.093], ["Ta", 7.016, 10.24, 3.091], ["Ta", 2.346, 1.646, 3.327], ["Ta", 7.018, 1.643, 3.336], ["Ta", 4.678, 8.663, 3.578], ["Ta", 9.36, 8.677, 3.592], ["Ta", 4.68, 0.065, 3.831], ["Ta", 0.01, 0.06, 3.811], ["Ta", 7.021, 7.109, 4.056], ["Ta", 2.347, 7.106, 4.067], ["Ta", 9.357, 14.082, 4.321], ["Ta", 4.682, 14.083, 4.322], ["Ta", 9.356, 5.53, 4.554], ["Ta", 4.683, 5.529, 4.568], ["Ta", 2.343, 12.521, 4.83], ["Ta", 7.025, 12.515, 4.83], ["Ta", 2.352, 3.944, 5.041], ["Ta", 7.016, 3.937, 5.038], ["Ta", 4.68, 10.945, 5.293], ["Ta", 9.364, 10.949, 5.317], ["Ta", 4.683, 2.36, 5.539], ["Ta", 9.358, 2.356, 5.499], ["Ta", 7.021, 9.389, 5.808], ["Ta", 2.351, 9.377, 5.829], ["Ta", 7.017, 0.763, 6.035], ["Ta", 2.344, 0.766, 6.043], ["Ta", 9.364, 7.828, 6.314], ["Ta", 4.682, 7.801, 6.297], ["Ta", 2.339, 14.747, 6.547], ["Ta", 7.021, 14.766, 6.569], ["Ta", 7.02, 6.214, 6.755], ["Ta", 2.347, 6.222, 6.784], ["Ta", 9.355, 13.153, 7.119], ["Ta", 4.682, 13.194, 7.107], ["Ta", 9.362, 4.654, 7.274], ["Ta", 4.676, 4.628, 7.338], ["Ta", 7.003, 11.632, 7.558], ["Ta", 2.367, 11.629, 7.576], ["Ta", 7.022, 3.086, 7.701], ["Ta", 2.341, 3.084, 7.711], ["Ta", 4.67, 10.103, 8.01], ["Ta", 9.374, 10.128, 8.074], ["Ta", 9.373, 1.499, 8.144], ["Ta", 4.671, 1.509, 8.21], ["Ta", 7.03, 8.501, 8.516], ["Ta", 2.329, 8.484, 8.563], ["Ta", 9.35, 15.431, 8.746], ["Ta", 4.699, 15.449, 8.752], ["Ta", 9.341, 6.97, 8.972], ["Ta", 4.687, 6.928, 8.985], ["Ta", 7.039, 13.898, 9.247], ["Ta", 2.332, 13.82, 9.278], ["Ta", 7.017, 5.424, 9.408], ["Ta", 2.334, 5.38, 9.448], ["Ta", 9.372, 3.821, 10.038], ["Ta", 4.678, 12.404, 10.046], ["Ta", 6.92, 10.729, 10.2], ["Ta", 7.111, 2.128, 10.261], ["Ta", 2.4, 10.691, 10.282], ["Ta", 2.292, 2.149, 10.326], ["Ta", 4.695, 3.681, 10.345], ["Ta", 9.324, 12.211, 10.423], ["Ta", 4.729, 9.089, 10.63], ["Ta", 9.312, 0.475, 10.711], ["Ta", 9.273, 9.211, 10.777], ["Ta", 4.764, 0.606, 10.856], ["Ta", 7.015, 7.75, 11.436], ["Ta", 9.402, 6.303, 11.626], ["Ta", 4.641, 6.293, 11.675], ["Ta", 9.395, 14.88, 11.679], ["Ta", 2.359, 8.026, 11.768], ["Ta", 4.634, 15.136, 11.807], ["Ta", 6.909, 13.148, 11.867], ["Ta", 7.089, 4.529, 11.91], ["Ta", 2.435, 12.967, 12.0], ["Ta", 2.29, 4.451, 12.019], ["Ta", 0.522, 2.067, 12.72], ["Ta", 4.179, 10.598, 12.764], ["Ta", 10.512, 10.577, 12.811], ["Ta", 3.532, 2.069, 12.804], ["Ta", 7.499, 10.588, 12.851], ["Ta", 6.569, 2.027, 12.89], ["Ta", 4.753, 4.447, 13.608], ["Ta", 9.254, 12.966, 13.618], ["Ta", 9.245, 4.55, 13.697], ["Ta", 4.774, 13.159, 13.747], ["Ta", 7.057, 15.119, 13.812], ["Ta", 9.328, 7.991, 13.907], ["Ta", 2.285, 14.905, 13.919], ["Ta", 6.996, 6.327, 13.934], ["Ta", 2.349, 6.273, 14.0], ["Ta", 4.676, 7.766, 14.172], ["Ta", 2.258, 0.618, 14.749], ["Ta", 2.417, 9.21, 14.842], ["Ta", 7.038, 0.463, 14.924], ["Ta", 6.952, 9.111, 14.992], ["Ta", 2.366, 12.22, 15.184], ["Ta", 2.315, 3.664, 15.253], ["Ta", 4.735, 2.147, 15.291], ["Ta", 9.291, 10.696, 15.34], ["Ta", 9.24, 2.134, 15.34], ["Ta", 4.762, 10.737, 15.42], ["Ta", 7.007, 3.837, 15.562], ["Ta", 7.007, 12.413, 15.57], ["Ta", 4.668, 5.395, 16.166], ["Ta", 9.373, 5.441, 16.204], ["Ta", 9.36, 13.814, 16.349], ["Ta", 4.65, 13.91, 16.368], ["Ta", 2.361, 6.97, 16.619], ["Ta", 6.997, 6.953, 16.66], ["Ta", 2.344, 15.445, 16.868], ["Ta", 6.992, 15.454, 16.87], ["Ta", 9.363, 8.501, 17.063], ["Ta", 4.658, 8.503, 17.108], ["Ta", 2.347, 1.523, 17.4], ["Ta", 7.001, 1.51, 17.478], ["Ta", 2.321, 10.142, 17.543], ["Ta", 7.013, 10.109, 17.609], ["Ta", 4.681, 3.093, 17.905], ["Ta", 9.352, 3.095, 17.909], ["Ta", 9.323, 11.629, 18.048], ["Ta", 4.685, 11.646, 18.064], ["Ta", 2.339, 4.635, 18.284], ["Ta", 7.012, 4.663, 18.334], ["Ta", 2.336, 13.166, 18.502], ["Ta", 7.007, 13.202, 18.509], ["Ta", 4.662, 6.221, 18.859], ["Ta", 9.357, 6.231, 18.838], ["Ta", 4.669, 14.778, 19.042], ["Ta", 9.354, 14.757, 19.069], ["Ta", 2.335, 7.826, 19.298], ["Ta", 7.002, 7.821, 19.332], ["Ta", 9.353, 0.775, 19.578], ["Ta", 4.674, 0.776, 19.573], ["Ta", 9.348, 9.386, 19.792], ["Ta", 4.661, 9.394, 19.812], ["Ta", 7.011, 2.367, 20.121], ["Ta", 2.337, 2.375, 20.081], ["Ta", 7.009, 10.953, 20.321], ["Ta", 2.328, 10.96, 20.302], ["Ta", 4.666, 3.949, 20.576], ["Ta", 9.353, 3.951, 20.569], ["Ta", 4.665, 12.526, 20.785], ["Ta", 9.348, 12.53, 20.786], ["Ta", 2.338, 5.53, 21.05], ["Ta", 7.005, 5.538, 21.064], ["Ta", 2.335, 14.096, 21.296], ["Ta", 7.007, 14.094, 21.295], ["Ta", 9.35, 7.116, 21.548], ["Ta", 4.663, 7.116, 21.566], ["Ta", 7.008, 0.071, 21.81], ["Ta", 2.336, 0.079, 21.788], ["Ta", 7.01, 8.672, 22.045], ["Ta", 2.33, 8.686, 22.028], ["Ta", 4.67, 1.66, 22.285], ["Ta", 9.345, 1.656, 22.279], ["Ta", 4.673, 10.252, 22.525], ["Ta", 9.341, 10.256, 22.523], ["Ta", 2.331, 3.241, 22.79], ["Ta", 7.009, 3.244, 22.8], ["Ta", 2.334, 11.825, 23.032], ["Ta", 7.006, 11.827, 23.036], ["Ta", 9.347, 4.826, 23.276], ["Ta", 4.664, 4.819, 23.281], ["Ta", 9.345, 13.397, 23.52], ["Ta", 4.667, 13.399, 23.516], ["Ta", 7.006, 6.396, 23.778], ["Ta", 2.333, 6.4, 23.772], ["Ta", 7.004, 14.972, 24.018], ["Ta", 2.332, 14.974, 24.019], ["Ta", 4.669, 7.98, 24.286], ["Ta", 9.345, 7.979, 24.281], ["Ta", 2.331, 0.965, 24.531], ["Ta", 7.005, 0.965, 24.537], ["Ta", 2.331, 9.56, 24.776], ["Ta", 7.008, 9.559, 24.778], ["Ta", 9.343, 2.55, 25.021], ["Ta", 4.666, 2.549, 25.021], ["Ta", 9.343, 11.132, 25.259], ["Ta", 4.667, 11.131, 25.26]], "upper_crystal": {"fills_the_heights_above_A": 25.39, "vectors_A": [[4.6737, 0.0, 0.0], [2.3369, 15.5888, 0.0], [-2.3369, -7.0062, 0.2477]], "atoms_A": [["Ta", 9.341, 0.794, 19.569]]}}, "notes_on_the_results": {"doubts": ["The bicrystal in which it was searched was distorted even in its grains' middles, so thicker grains may have another form."]}, "run_times": ["r²SCAN relaxation between two leads, in our DFT code (312 atoms): 82 s on one H100.", "r²SCAN transmission in our DFT code (444 atoms): 1,326 s on one H100.", "PBEsol transmission in our DFT code (444 atoms): 1,119 s on one H100.", "LAK transmission in our DFT code (444 atoms): 3,866 s on one H100.", "transmission in our DFT code, with no result as it ran out of memory, 3 runs: 70 to 71 s each on one H100.", "PBEsol+SOC transmission in our DFT code, in which at least one calculation stopped for want of memory, 3 runs: 4 to 21 s each on 32 vCPUs (AMD EPYC, Intel Xeon)."]}